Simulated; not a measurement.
{"series": "IrF2* → IrF* + F*, on the clean faces of conductors", "what_changes": "the face", "about": "These values are gathered from the members' own records, and the series may have further members that aren't given here. A pair of members is compared in the methods that have both. The methods disagree on it if two put it in opposite orders, each by more than any stated margin, and it's otherwise too close to tell if one is within that margin. Signs are counted likewise. A percentage is null where the mean size is within the margin. Agreement between methods doesn't show that they're right.", "quantities": [{"quantity": "the reaction's energy, in eV", "methods_and_checks": ["Plane-wave PAW DFT. rev-vdW-DF2 made the structures and vibrations, from starts that learned potentials proposed, and r²SCAN+rVV10, optB88-vdW and RPBE are single points on those structures. optB88-vdW is close kin to rev-vdW-DF2, so their agreement shows little, and RPBE has no dispersion, so it binds large fragments too weakly. A star marks what is adsorbed. Each fragment is alone in its cell on a clean face, where a film that grows is crowded and rough. Energies are electronic, with no zero-point energy unless they say so. Against 9 binding energies of H, O and small molecules on Ru, Rh and Ir, derived from measurements, the mean absolute error was 0.33 eV (29% of the mean size) in rev-vdW-DF2, 0.49 (43%) in r²SCAN+rVV10, 0.33 (29%) in optB88-vdW and 0.29 (25%) in RPBE. In rev-vdW-DF2, all of them were too strong. RPBE's error is mostly that of NH₃ and two alkanes, which it binds too weakly or not at all. In rev-vdW-DF2, 7 differences between them of over 0.2 eV (0.61 on average) were 25% off, and 100% had the right sign. So rev-vdW-DF2 missed our pass mark (0.2 eV and 25%, with differences under 50% off and 85% right in sign). Trends between faces are barely tested. No measured case had a halogen, a precursor or a large ligand, or was on Mo or a compound. In all 26 whole reactions that were checked against tabulated enthalpies (of metal halides, carbonyls and RuO₄), all four methods put the way from the gaseous precursor to the film too far uphill, by a mean 1.6 to 1.9 eV a molecule (47% to 57% of the mean size). Their spread doesn't show this error, and how it's shared among the steps is unknown."], "members": [{"member": "Ir(100)", "rev-vdW-DF2": -0.67, "r²SCAN+rVV10": -0.83, "optB88-vdW": -0.67, "RPBE": -0.55}, {"member": "Ir(111)", "rev-vdW-DF2": -0.33, "r²SCAN+rVV10": -0.38, "optB88-vdW": -0.32, "RPBE": -0.25}, {"member": "Ir(211)", "rev-vdW-DF2": -0.81, "r²SCAN+rVV10": -0.77, "optB88-vdW": -0.79, "RPBE": -0.89}, {"member": "IrAl(110)", "rev-vdW-DF2": -0.47, "r²SCAN+rVV10": -0.38, "optB88-vdW": -0.5, "RPBE": -0.63}, {"member": "IrSi(011)", "rev-vdW-DF2": -2.05, "r²SCAN+rVV10": -1.99, "optB88-vdW": -2.15, "RPBE": -1.81}], "agreement": {"margin": 0.05, "all methods but RPBE": {"on_each_member's_sign": {"agree": 5, "disagree": 0}, "on_each_pair's_order": {"agree": 8, "disagree": 1, "too_close_to_tell": 1}}, "all methods": {"on_each_member's_sign": {"agree": 5, "disagree": 0}, "on_each_pair's_order": {"agree": 7, "disagree": 2, "too_close_to_tell": 1}}, "r²SCAN+rVV10 against rev-vdW-DF2": {"on_each_member's_sign": {"agree": 5, "disagree": 0}, "on_each_pair's_order": {"agree": 8, "disagree": 1, "too_close_to_tell": 1}, "mean_difference": -0.004, "mean_absolute_difference_as_percent_of_the_mean_size": 9.2, "mean_absolute_difference_in_changes_between_members_as_percent_of_their_mean_size": 16.1}, "optB88-vdW against rev-vdW-DF2": {"on_each_member's_sign": {"agree": 5, "disagree": 0}, "on_each_pair's_order": {"agree": 10, "disagree": 0}, "mean_difference": -0.02, "mean_absolute_difference_as_percent_of_the_mean_size": 3.7, "mean_absolute_difference_in_changes_between_members_as_percent_of_their_mean_size": 7.4}, "RPBE against rev-vdW-DF2": {"on_each_member's_sign": {"agree": 5, "disagree": 0}, "on_each_pair's_order": {"agree": 9, "disagree": 1}, "mean_difference": 0.04, "mean_absolute_difference_as_percent_of_the_mean_size": 15.7, "mean_absolute_difference_in_changes_between_members_as_percent_of_their_mean_size": 26.5}}}, {"quantity": "the barrier, as the rise from the reactants to the highest of them, the top and the products, in eV", "methods_and_checks": ["Plane-wave PAW DFT. rev-vdW-DF2 made the structures and vibrations, from starts that learned potentials proposed, and r²SCAN+rVV10, optB88-vdW and RPBE are single points on those structures. optB88-vdW is close kin to rev-vdW-DF2, so their agreement shows little, and RPBE has no dispersion, so it binds large fragments too weakly. A star marks what is adsorbed. Each fragment is alone in its cell on a clean face, where a film that grows is crowded and rough. Energies are electronic, with no zero-point energy unless they say so. Against 15 barriers of small molecules on Ru, Rh, Ir and NiAl, derived from measurements (three are those of functionals that match molecular beams, one of them RPBE), the mean absolute error was 0.41 eV (46% of the mean size) in rev-vdW-DF2, 0.50 (55%) in r²SCAN+rVV10, 0.35 (39%) in optB88-vdW and 0.16 (18%) in RPBE. On average rev-vdW-DF2 put the 7 from the gas 0.56 eV (77%) too low, the 5 splittings on the surface 0.29 eV (31%) too low and the 3 recombinations 0.28 eV (22%) too high. In rev-vdW-DF2, 29 differences between them of over 0.2 eV (0.87 on average) were 58% off, and 86% had the right sign. So rev-vdW-DF2 missed our pass mark (0.2 eV and 25%, with differences under 50% off and 85% right in sign). RPBE met it. Trends between faces are barely tested. No measured case had a halogen, a precursor or a large ligand, or was on Mo or a silicide. In all 26 whole reactions that were checked against tabulated enthalpies (of metal halides, carbonyls and RuO₄), all four methods put the way from the gaseous precursor to the film too far uphill, by a mean 1.6 to 1.9 eV a molecule (47% to 57% of the mean size). Their spread doesn't show this error, and how it's shared among the steps is unknown."]}]}